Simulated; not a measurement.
{"defect": "a vacancy of O", "place": "2.1 Å from the electrode's outer plane at interface 1", "stack": "amorphous HfO₂ between Pt(111) electrodes", "series": ["A vacancy of O, in a stack of amorphous HfO₂ between Pt(111) electrodes, by its depth", "A vacancy of O at the interface, for amorphous HfO₂ between electrodes, by the electrode"], "model": "The clean cell has 213 atoms and an area of 101 Å², with sides of 10.0 and 10.0 Å. It repeats the electrode and the oxide with no vacuum, so it's a shorted capacitor with two interfaces, whose outer planes of metal are 19.1 Å apart. The electrode is 5 atomic planes of fcc Pt(111). It has r²SCAN's lattice. The oxide has its exact formula, with no further oxygen for the electrode. So thin a glass lies partly in layers along the electrodes. The learned potential PET-MAD melted the oxide and cooled it over 19 ps to its bulk's density, with springs that kept the electrode whole and the layers from mixing. r²SCAN took the lowest of 3 such stacks, tried 28 local disturbances on it (none of the last round lowered it by over 0.06 eV), and relaxed its atoms and period. It is one model, and a real interface has many structures. A barrier comes from a straight line through the oxide's inner potentials, extended towards the metal, though in a glass they can bend. ", "method": "Plane-wave PAW DFT, with waves that fade out about a cutoff of 510 eV and end at 561, a shifted 2×2×1 k-mesh and 0.2 eV of Gaussian smearing, extrapolated to none. The meta-GGA r²SCAN relaxed all the atoms. The screened hybrid HSE06, the meta-GGA LAK and the GGA PBEsol are single points on its structures. Each functional's last run had a search for lower electronic states, and a free spin unless a note says otherwise. A hybrid gives the oxide the widest gap of these, and is the least suited to the metal. The learned potential PET-MAD relaxed 8 starts at this site. r²SCAN relaxed 3 of the resulting forms. Before r²SCAN's lowest form was chosen, another learned potential relaxed 64 distortions of the best so far, which gave no new form to try. The lattice is the clean stack's. Every formation energy includes r²SCAN's step to a 4×4×1 mesh, which is −0.02 eV. The oxide's band edges are its bulk's in the same functional, lined up by the potential at its inner atoms. A glass's lie in the tails of its bands. The cell is neutral, so any charge on the defect comes from the electrodes, whose Fermi level sets it. Every value is for this cell's 9.9 × 10¹³ defects per cm², with no correction to a lone defect. Inside the oxide that density favours smaller charges, lowers a positive defect's levels and raises a negative one's. No value has vibrations or temperature.", "known_errors": "Against 10 measured barriers for electrons, in stacks with stoichiometric interfaces, HSE06 was 1.34 eV off on average (42% of their size), mostly too low. That failed our check, as it did no better between like cases than predicting no change. Against 8 measured barriers for electrons, in stacks with oxidised interfaces, HSE06 was 0.80 eV off on average (25% of their size), mostly too low. That failed our check, as it did no better between like cases than predicting no change. A defect's shift of the barrier had the measured sign in 9 of 9 cases in HSE06, as a median over sites, though 7 of those medians were under 0.1 eV. No formation energy or size of a shift was checked. Where this model's barriers differ from a real gate's, a defect inside the oxide can take another charge there, and its energy differs by about its charge times that. In r²SCAN, doubling the cell's area (at one k-point) lowered the formation energies of charged defects inside the oxide by 0.07 to 0.21 eV in HfO₂ (four cases, averaging 3.5% of their mean size) and by 0.4 to 0.5 eV in SiO₂ (three, 23%). It moved two in amorphous Al₂O₃ by −0.1 and +0.7 eV, the second of which had rebuilt the small cell's glass, and two at an interface by up to 0.06 eV. A harder search, from other random starts, agreed within 0.02 eV in 22 of 23 sampled cases, and lowered one O vacancy in a glass by 1.4 eV (23%). Both used only PET-MAD. Further starts from another learned potential lowered 5 of 50 cases by over 0.1 eV, by a median of 0.4 eV (19%) and up to 4.8, and the method says whether this case had those. No search annealed, so a lower form can still be missed, above all in a glass.", "notes": ["In r²SCAN the bonding also changed over 5 Å from the defect (9 bonds), which is particular to this model, and the bands' shifts include that dipole. Atoms there moved by up to 1.0 Å, so in another cell the energy could differ by half an eV or more.", "With a free spin HSE06 makes a false magnet of this electrode (0.46 μB on its average atom), so its values here have no spin.", "With a free spin LAK makes a false magnet of this electrode (0.43 μB on its average atom), so its values here have no spin."], "conventions": "A formation energy exchanges atoms with O₂ molecules. Edges and peaks count from the Fermi level, and the near atoms' places from the defect, with z rising through the oxide from interface 1 to 2. The barrier runs from the Fermi level to the oxide's conduction edge. The bands' shift fades towards a far electrode because the two are shorted. The barrier's shift follows that of the bands back to the nearer interface, and a positive one raises the electrode's effective work function. A peak is one in the density of Kohn–Sham states on the oxide's atoms near the defect, between −5 and +2.8 eV, and isn't a charge transition level. An orbital of both spins that lay wholly on those atoms would count as two states. The energy of moving this site's O atom elsewhere is the vacancy's formation energy plus that of the O in its new place, in a separate cell with r²SCAN's structure, so the two don't interact. A negative scavenging energy means that the electrode's interior would take it.", "the_site_in_the_clean_stack_in_r²SCAN": [{"atom": "O115", "bonds_angstrom": ["Hf 2.00", "Hf 2.04", "Pt 2.08"], "bader_charge": -1.2}], "formation_energy_eV": {"HSE06": 1.97, "LAK": 2.11, "r²SCAN": 2.26, "PBEsol": 2.23}, "scavenging_energies_eV": {"between the electrode's inner atoms": {"HSE06": 2.93, "LAK": 3.08, "r²SCAN": 3.28, "PBEsol": 3.36}}, "electron_barrier_of_the_clean_interface_eV": {"HSE06": 3.23, "LAK": 2.77, "r²SCAN": 2.7, "PBEsol": 2.36}, "agreement_of_the_functionals": {"formation_energy": "the same sign in all, with a spread of 0.29 eV, or 14% of its mean size", "shift_of_the_barrier": "the same sign in all, with a spread of 0.07 eV, or 25% of its mean size"}, "relaxed_structure": {"r²SCAN": {"bonds_angstrom": {"Hf168": {"O159": 2.01, "O127": 2.03, "O113": 2.03, "O142": 2.09, "O213": 2.44, "Pt65": 2.97, "Pt62": 3.05}, "Hf154": {"O86": 2.04, "O128": 2.05, "O113": 2.07, "O76": 2.07, "O77": 2.13, "Pt62": 3.09}, "Pt62": {"Pt66": 2.74, "Pt63": 2.74, "Pt65": 2.79, "Pt74": 2.81, "Pt61": 2.83, "Pt73": 2.85, "Pt60": 2.9, "Pt49": 2.96, "Pt48": 3.03, "Hf168": 3.05, "Hf154": 3.09}}, "distances_across_the_vacancy_angstrom": {"Hf168–Pt62": {"now": 3.05, "clean": 3.1}, "Hf154–Pt62": {"now": 3.09, "clean": 3.41}, "Hf168–Hf154": {"now": 3.7, "clean": 3.81}}, "new_bonds_between_host_atoms_angstrom": {"O78–Hf200": 2.43, "O103–Hf164": 2.3, "O113–Hf168": 2.03, "O122–Hf131": 2.37, "Hf179–O192": 2.4, "O187–Hf190": 2.28, "O202–Hf205": 2.21}, "broken_bonds_angstrom": {"Pt65–O159": 2.82, "O99–Hf168": 3.06, "O101–Hf200": 3.43, "O103–Hf185": 3.27, "O113–Hf180": 3.12, "Hf131–O187": 3.38, "Hf132–O202": 3.24, "O173–Hf179": 3.27}, "largest_move_of_a_host_atom_angstrom": {"within 5 Å": 1.28, "beyond": 1.04}, "near_atoms_angstrom": {"O113": [-0.44, -0.9, 1.28], "Pt62": [-0.09, -0.18, -1.83], "Hf168": [1.45, -1.19, 0.59], "Hf154": [-1.89, 0.41, 0.61], "O127": [2.49, 0.53, 0.87], "O128": [-1.15, 1.27, 2.32], "O76": [-1.97, 2.4, 0.05], "O99": [-0.74, -3.14], "O174": [0.74, 3.11, 0.73], "Hf200": [-0.14, 3.28], "Pt63": [0.68, 2.43, -2.13], "Pt66": [2.56, 0.46, -2.06], "O86": [-3.11, -1.21, 0.43], "Pt74": [-2.02, 1.85, -1.98], "O142": [1.59, -1.37, 2.68], "Pt73": [-2.85, -0.86, -1.92], "Pt65": [1.81, -2.19, -2.18], "O159": [1.75, -3.17, 0.46], "Pt61": [-0.9, -2.86, -2.21], "O77": [-3.69, 1.14, 1.5], "O213": [3.78, -1.75, 1.06], "Pt60": [-1.74, 0.22, -4.18], "Pt49": [0.99, 0.85, -4.39], "Pt48": [0.18, -1.76, -4.4]}}}, "other_minima_without_the_electronic_search": {"r²SCAN": [{"eV_higher": 0.72}]}, "electrons": {"HSE06": {"oxide_edges_nearest_the_defect_in_the_clean_stack_eV": {"valence": -2.33, "conduction": 3.23}, "those_edges_as_the_layer_of_defects_shifts_them_eV": {"valence": -2.47, "conduction": 3.08}, "peaks_that_it_adds_in_that_gap": "none found", "bader_electrons_gained_by_the_electrode": 0.93, "bader_charges": {"Hf168": 2.64, "Hf154": 2.63, "Pt62": -0.38}, "their_changes_from_the_clean_stack": {"Hf168": -0.01, "Hf154": -0.06, "Pt62": -0.51}, "shift_of_the_oxide's_bands_eV_by_distance_from_that_interface": {"4 Å": -0.14, "7 Å": -0.18, "10 Å": -0.09, "13 Å": -0.06, "15 Å": 0.01}}, "LAK": {"oxide_edges_nearest_the_defect_in_the_clean_stack_eV": {"valence": -1.82, "conduction": 2.77}, "those_edges_as_the_layer_of_defects_shifts_them_eV": {"valence": -1.95, "conduction": 2.63}, "peaks_that_it_adds_in_that_gap": "none found", "bader_electrons_gained_by_the_electrode": 0.97, "bader_charges": {"Hf168": 2.64, "Hf154": 2.64, "Pt62": -0.38}, "their_changes_from_the_clean_stack": {"Hf168": -0.01, "Hf154": -0.06, "Pt62": -0.52}, "shift_of_the_oxide's_bands_eV_by_distance_from_that_interface": {"4 Å": -0.13, "7 Å": -0.17, "10 Å": -0.09, "13 Å": -0.05, "15 Å": 0.01}}, "r²SCAN": {"oxide_edges_nearest_the_defect_in_the_clean_stack_eV": {"valence": -1.75, "conduction": 2.7}, "those_edges_as_the_layer_of_defects_shifts_them_eV": {"valence": -1.88, "conduction": 2.57}, "peaks_that_it_adds_in_that_gap": "none found", "bader_electrons_gained_by_the_electrode": 0.93, "bader_charges": {"Hf168": 2.59, "Hf154": 2.59, "Pt62": -0.38}, "their_changes_from_the_clean_stack": {"Hf168": -0.01, "Hf154": -0.06, "Pt62": -0.51}, "spin_on_the_near_atoms_muB": 0.0, "shift_of_the_oxide's_bands_eV_by_distance_from_that_interface": {"4 Å": -0.13, "7 Å": -0.16, "10 Å": -0.08, "13 Å": -0.05, "15 Å": 0.01}}, "PBEsol": {"oxide_edges_nearest_the_defect_in_the_clean_stack_eV": {"valence": -1.53, "conduction": 2.36}, "those_edges_as_the_layer_of_defects_shifts_them_eV": {"valence": -1.65, "conduction": 2.24}, "peaks_that_it_adds_in_that_gap": "none found", "bader_electrons_gained_by_the_electrode": 0.86, "bader_charges": {"Hf168": 2.47, "Hf154": 2.47, "Pt62": -0.36}, "their_changes_from_the_clean_stack": {"Hf168": -0.02, "Hf154": -0.06, "Pt62": -0.47}, "spin_on_the_near_atoms_muB": 0.0, "shift_of_the_oxide's_bands_eV_by_distance_from_that_interface": {"4 Å": -0.12, "7 Å": -0.15, "10 Å": -0.07, "13 Å": -0.03, "15 Å": 0.02}}}, "run_times": ["search of the defect's forms with the learned potential PET-MAD, 3 runs (212 to 214 atoms): 335 to 365 s each on 16 vCPUs (AMD EPYC).", "relaxation with r²SCAN, 18 runs (212 to 214 atoms): 173 to 722 s each on 16 vCPUs (AMD EPYC, Intel Xeon).", "single point with r²SCAN, 8 runs (212 to 214 atoms): 191 to 1,156 s each on 32 vCPUs (AMD EPYC, Intel Xeon).", "relaxations with a learned potential, and not DFT, 3 runs (212 to 214 atoms): 4 to 12 s each on one shared H100.", "single point with HSE06, 5 runs (212 to 214 atoms): 69 to 437 s each on one H200.", "single point with LAK (213 atoms): 2,250 s on 32 vCPUs (AMD EPYC).", "single point with LAK, 4 runs (212 to 214 atoms): 484 to 1,148 s each on 16 vCPUs (AMD EPYC, Intel Xeon).", "single point with PBEsol, 4 runs (212 to 214 atoms): 351 to 649 s each on 32 vCPUs (AMD EPYC, Intel Xeon).", "survey of an interstitial's places with the learned potential PET-MAD, 2 runs (214 atoms): 116 to 196 s each on 16 vCPUs (AMD EPYC)."]}